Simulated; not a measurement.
{"formula": "K2PdH4", "space_group": "I4/mmm", "property": "lattice thermal conductivity", "of": {"temperature_K": 300}, "method": {"name": "the phonons' Boltzmann equation with three-phonon, four-phonon and isotope scattering, and wave-like tunnelling between branches, on forces from r²SCAN", "program": "The DFT code, phono3py 4.13 and FourPhonon 1.3, with our own scripts for the force constants", "known_error": "In our test of r²SCAN near 300 K on 7 crystals with such strongly damped phonons, it was typically a factor of 1.4 from the measured value, and mostly too low. None of those was a metal or a magnet, or held hydrogen."}, "notes": ["The crystal is taken as perfectly ordered, and any mixing of its elements on one kind of site, as in a solid solution, would usually lower the conductivity, and greatly if their masses differ widely.", "The conductivity is a mean over directions, for the perfect lattice as it is at 0 K, whether or not that survives to this temperature.", "The force constants were fitted to the forces in 98 randomly displaced supercells, with Born charges found by perturbation theory with r²SCAN.", "The strongest bonds set the cubic forces' share, which says little of a loosely held atom.", "The carriers' medians are weighted by the heat that each mode carries, and that of the free path needn't be the product of the other two. These medians follow whichever modes still carry the heat, so more scattering can raise them.", "Branches are counted from the lowest at each wavevector.", "The phonons' mesh has 1,694 wavevectors, and a listed mode's share of the heat is that of all its equivalent wavevectors together. The modes nearest Γ also stand for the longer waves that the mesh misses, so their shares, and those of the lowest frequencies, depend on the mesh. The four-phonon rates are sampled at random, so the lifetime and share of a mode that is scattered mostly that way can be far off.", "Tunnelling between branches is in the conductivity, and is left out of the shares of the heat and of the medians.", "The grains' walls are taken to scatter every phonon. The values by axis within one grain have the bulk crystal's tunnelling.", "Hydrogen's zero-point motion is large, and its effect on the force constants is left out. In our test, r²SCAN gave LiH 1.5 times its measured conductivity, and NaH 3 times a pressed pellet's.", "Wavevectors q are in the reciprocal axes of the conventional cell.", "The remaining notes are on the crystal's structure and ground state.", "The gap in r²SCAN is typically 20 to 30% too narrow, by our tests."], "caution": "Some of these results are doubtful; see the notes after them.", "values": {"conductivity_W_per_m_K": 3.1, "conductivity_by_axis_W_per_m_K": {"a": 3.2, "b": 3.2, "c": 2.9}, "isotopically_pure_conductivity_W_per_m_K": 3.1, "conductivity_in_100_nm_grains_W_per_m_K": 2.4, "conductivity_by_axis_within_one_100_nm_grain_W_per_m_K": {"a": 2.5, "b": 2.5, "c": 2.2}, "frequency_below_which_heat_is_carried_in_100_nm_grains_cm-1": {"50%": 58, "90%": 110}, "percent_of_heat_by_the_lowest_three_branches_in_100_nm_grains": 78, "lattice_thermal_diffusivity_mm2_per_s": 2.3, "isochoric_heat_capacity_MJ_per_m3_K": 1.35, "heat_carriers": {"median_free_path_nm": 14, "median_speed_km_per_s": 1.8, "median_lifetime_ps": 7.1, "percent_of_heat_capacity_that_carries_half_the_heat": 4.4}, "frequency_below_which_heat_is_carried_cm-1": {"50%": 52, "90%": 105}, "percent_of_heat_by_frequency_cm-1": {"0 to 20": 17, "20 to 40": 18, "40 to 60": 26, "60 to 80": 18, "80 to 100": 9, "100 to 120": 7, "over 120": 5}, "percent_of_heat_by_branch": {"1": 21, "2": 31, "3": 30, "4": 2, "5": 3, "6": 6, "7 to 21": 7}, "modes_that_carry_the_most_heat": [{"branch": 3, "at": "q = (1/11, 0, 0)", "equivalent_wavevectors": 4, "frequency_cm-1": 18, "speed_km_per_s": 3.3, "lifetime_ps": 91, "percent_of_heat": 4.5}, {"branch": 2, "at": "q = (1/11, 1/11, 1/7)", "equivalent_wavevectors": 8, "frequency_cm-1": 19, "speed_km_per_s": 1.9, "lifetime_ps": 110, "percent_of_heat": 3.1}, {"branch": 2, "at": "q = (1/11, 0, 1/7)", "equivalent_wavevectors": 8, "frequency_cm-1": 16, "speed_km_per_s": 2.0, "lifetime_ps": 88, "percent_of_heat": 3.0}, {"branch": 3, "at": "q = (0, 0, 1/7)", "equivalent_wavevectors": 2, "frequency_cm-1": 23, "speed_km_per_s": 3.6, "lifetime_ps": 49, "percent_of_heat": 1.8}, {"branch": 3, "at": "q = (1/11, 1/11, 0)", "equivalent_wavevectors": 4, "frequency_cm-1": 24, "speed_km_per_s": 3.2, "lifetime_ps": 38, "percent_of_heat": 1.6}, {"branch": 1, "at": "q = (1/11, 0, 0)", "equivalent_wavevectors": 4, "frequency_cm-1": 9, "speed_km_per_s": 1.8, "lifetime_ps": 60, "percent_of_heat": 1.5}, {"branch": 2, "at": "q = (1/11, 0, 0)", "equivalent_wavevectors": 4, "frequency_cm-1": 9, "speed_km_per_s": 1.8, "lifetime_ps": 60, "percent_of_heat": 1.5}, {"branch": 2, "at": "q = (1/11, 1/11, 0)", "equivalent_wavevectors": 4, "frequency_cm-1": 14, "speed_km_per_s": 1.9, "lifetime_ps": 79, "percent_of_heat": 1.2}], "heat_capacity_weighted_anharmonic_linewidth_percent_of_frequency": 7.5, "that_linewidth_without_four_phonon_scattering_percent": 2.2, "cubic_forces_at_classical_thermal_displacements_percent_of_harmonic": 24, "four_phonon_percent_of_heat_carrying_phonons_scattering": 16, "tunnelling_percent_of_conductivity": 7}, "structure": {"cell": {"a": 5.833, "c": 7.614}, "sites": [["K", "4d", 0, 0.5, 0.25], ["Pd", "2a", 0, 0, 0], ["H", "8h", 0.1996, 0.1996, 0]], "relaxed_in": "r²SCAN", "starting_structure": "a calculated one from the Materials Project"}, "ground_state": {"method": "r²SCAN", "program": "dft", "energy_above_hull_meV_per_atom": 0, "magnetic_order": "none"}, "notes_on_the_results": {"notes": ["The conductivity would be 26% higher without four-phonon scattering, and 2% lower in the relaxation-time approximation.", "Our own correction for the longest sound waves, which phono3py's mesh samples poorly, gives 7% of the conductivity.", "Tunnelling isn't calculated again for the mean values without four-phonon scattering, with one isotope of each element and in grains, but is held at 0.21 W/(m K).", "By the fitted force constants, the lowest optical mode at Γ is 96 cm⁻¹, moving the atoms mostly perpendicular to c, with 98% of its kinetic energy on K; and the lowest mode of the waves that double the cell, at q = (1/2, 0, 1/2), is 47 cm⁻¹, moving the atoms mostly perpendicular to c, with 70% of its kinetic energy on Pd and 28% on K.", "At 300 K its phonons are strongly damped. Heat then also shifts their frequencies, which is left out, and can change the value by a third or more.", "The widths and the four-phonon share may be too high, and the conductivity too low, since the crystal has stiff bonds, with phonons up to 1880 cm⁻¹, and where such bonds swing, as in a molecular ion, this method can overstate four-phonon scattering.", "A separate calculation of its harmonic spectrum, by frozen waves, found no imaginary mode at its own wavevectors."]}, "run_times": {"this_property": ["Drawing of randomly displaced supercells: 1 s on 4 vCPUs (Intel Xeon).", "r²SCAN single point, 100 runs: from 9 s (21 atoms, 12 k-points) to 24 s (35 atoms, 12 k-points) on 4 vCPUs (AMD EPYC), summing to 26 min.", "r²SCAN single point, 2 runs (35 atoms, 16 k-points): 7 to 10 s each on 16 vCPUs (AMD EPYC).", "r²SCAN DFPT permittivity and Born charges with their ground state (7 atoms, 75 k-points, further k-points of its own for the field's response): 17 s on 4 vCPUs (AMD EPYC).", "phono3py and FourPhonon, phonon Boltzmann transport with three-phonon scattering and randomly sampled four-phonon processes, after a fit of force constants to given forces (7 atoms, 1,694 three-phonon q-points): 3.9 min on 16 vCPUs (AMD EPYC).", "Together these used 2.9 vCPU-hours."]}}